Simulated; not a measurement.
{"formula": "Ca3Ir2C", "space_group": "C2/c", "property": "Mössbauer parameters", "of": {"nucleus": "193Ir"}, "method": {"name": "r²SCAN", "program": "dft", "known_error": "These runs use's own PAW data, which differ from the ground state's."}, "notes": ["Spin–orbit coupling is left out, which can move the gradients at and beside Ir. In our tests it moved some heavy elements' by next to nothing, and Bi's in Bi₂Se₃ by over half."], "structure": {"cell": {"a": 8.985, "b": 8.305, "c": 7.052, "beta": 103.4}, "sites": [["Ca", "4e", 0, 0.1099, 0.25], ["Ca", "8f", 0.1728, 0.4304, 0.9812], ["Ir", "8f", 0.1664, 0.2281, 0.6305], ["C", "4e", 0, 0.7855, 0.25]], "relaxed_in": "r²SCAN", "starting_structure": "a calculated one from the Alexandria database"}, "values": {"sites": {"Ir": {"isomer_shift_mm_per_s": 2.09, "quadrupole_splitting_mm_per_s": -6.59, "Vzz_1e21_V_per_m2": -42.1, "asymmetry": 0.3, "Vzz_axis": "towards a neighbouring C"}}}, "ground_state": {"method": "r²SCAN", "program": "dft", "energy_above_hull_meV_per_atom": 0, "magnetic_order": "none"}, "notes_on_the_results": {"notes": ["The parameters are for atoms at rest. Velocities are for the γ ray of 73 keV. The splitting has the sign of eQVzz, for the ground level's tabulated quadrupole moment Q of +751 mb (Stone, IAEA, INDC(NDS)-0833, 2021).", "By Löwdin's projections in the DFT code, Ir's d orbitals hold 8.05 electrons, and dxy + dx²−y² − (dxz + dyz)/2 − dz² is +0.55, with z along the axis of Vzz. These counts move charge from anions to cations, so they compare only between sites with like neighbours, and to about 0.03 electron. A positive imbalance makes Vzz more positive, but uneven p orbitals, which aren't counted, often outweigh it.", "The isomer shift is against Ir metal, from the density at the nucleus by a straight line that is fitted to the measured shifts of 7 sites. So few sites make the known error itself unsure, and five of them are complex ions, which we calculated in salts of our own choice."]}, "run_times": {"this_property": ["r²SCAN single point with electric field gradients (12 atoms, 768 k-points): 98 s on 4 vCPUs (Intel Xeon).", "r²SCAN single point with electric field gradients on a coarser k-mesh as a check (12 atoms, 360 k-points): 96 s on 4 vCPUs (Intel Xeon).", "r²SCAN single point (12 atoms, 360 k-points): 19 s on 16 vCPUs (AMD EPYC).", "Together these used 18 vCPU-minutes."]}}